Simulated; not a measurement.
{"property": "core-level binding energies and their shifts (XPS)", "surface": "bare Mo(110)", "species": "ZnMe2 (dimethylzinc), after a reaction on the surface. It is split into CH3Zn (bonded to the surface's Mo) and CH3 (bonded to the surface's Mo). Within the adsorbate 1 Zn–C bond opened.", "structure_from": "r²SCAN+rVV10 in our DFT code relaxed it, after a search with a learned potential. That search was for the whole adsorbate and met this product on the way, so other products may lie lower, and the barrier to it wasn't calculated. In that functional it lies at -2.53 eV from the clean slab and the free adsorbate.", "series": ["Core levels of the products of the adsorption of ZnMe2 on the close-packed faces of bare metals, changing the metal", "Core levels of the products of the adsorption of ZnMe2 on the metals, nitrides and oxides that meet in selective deposition, changing the surface"], "slab": "The slab was cut from the bulk crystal, with 4 atomic layers. The lowest 2 are held at the bulk's places. Here its cell has 64 Mo, Zn, 2 C and 6 H in all, on 1.12 nm², which makes 0.89 of the added species per nm².", "definition": "A binding energy is the energy that takes one electron out of that atom's core shell, with the other electrons relaxed and the nuclei held, as in the main line of an X-ray photoelectron spectrum (XPS). It counts from the Fermi level. For a shift from a gas, the clean face's work function is added. A shift is this line less the other, so that a positive one is a higher binding energy. Its initial-state part is the change in the depth of the shell's Kohn–Sham level without a hole, and its final-state part is the rest, which is negative where the hole is better screened. Satellites, multiplets and vibrations are left out.", "method": "Plane-wave PAW DFT in VASP 6.6.1, in r²SCAN, RPBE and PBEsol, all on that one structure, with a cutoff of 450 eV, real-space projectors, Gaussian smearing of 0.15 eV, a Γ-centred 3×3 mesh, and the Coulomb kernel cut off across the vacuum. The PAW files are Mo_sv, Zn, C and H. Each energy is the difference of two self-consistent total energies, with and without the hole (ΔSCF). The hole is spherical and has no spin, and the rest of the core is frozen. The runs have no spin. The electron goes to the Fermi level. Our own classical correction, for a charge and its mirror image with the calculated dipole, takes out the repulsion of the hole's periodic images. Charges are Bader's, from critic2, and count the hole's own. They're only a rough guide to a shift, since a hole makes its atom's basin swell, and the border between two atoms of one element moves easily. So a species' gain of Bader electrons overstates what the hole draws from the slab, most of all where its atom is bonded to the surface. A bond here is a distance within about 0.4 Å of the sum of two covalent radii.", "scale": "The calculation gives only differences, so each functional is made to match one measured line of each element, which no shift depends on: Zn 2p3/2 at 1021.8 eV from the Fermi level in zinc (as given by the X-Ray Data Booklet); C 1s at 290.84 eV in CH4 gas (as given by Wang and Chong, 2025); Mo 3d5/2 at 227.9 eV from the Fermi level in molybdenum (as given by the X-Ray Data Booklet).", "known_errors": "Our lab check was on faces of metals, clean and with atoms or small molecules. r²SCAN missed 19 measured shifts of the substrate's own top atoms by 0.07 eV on average, or 20% of their mean size (RPBE by 0.06 eV and PBEsol by 0.06 eV), and by 0.1 at most, and had the right sign in 15 of the 15 of 0.2 eV or more. It missed 34 binding energies by 0.20 eV on average, or 0.05% (RPBE by 0.26 eV and PBEsol by 0.27 eV), and by 0.7 at most. In a change of those from one species or surface to another it missed by 0.29 eV, or 23% of the changes' mean size. That met our own marks. It had no case like this one, with such a species on this sort of substrate, so these values' errors may be larger. The scale of Zn is set in a metallic crystal, and carries over to other materials less well. On such scales r²SCAN's binding energies of gases were off from measurements by -0.1 to +0.1 eV for Sn, -1.2 to -0.3 eV for Ti, -1.1 to -0.3 eV for Cr, +0.3 to +0.4 eV for Fe and +0.2 to +0.9 eV for Co (at most 0.3%), and no other element was tested. A distance between such a line and another element's has that error too, and shifts between like compounds should be surer. On the molecules by which we chose the PAW files, r²SCAN's shifts differed on average from those of all-electron PySCF, whose whole core relaxes, by 0.14 eV for Zn (6%; 3 molecules; 0.29 eV in the final-state part alone), 0.05 eV for C (1%; 10 molecules; 0.03 eV in the final-state part alone) and 0.17 eV for Mo (3%; 4 molecules; 0.04 eV in the final-state part alone). In tests on Al, Cu or Ru, a line moved by 0.02 eV on average and 0.07 at most with the holes twice as far apart, at the same coverage (6 holes, in PBEsol); by 0.01 eV on average and 0.02 at most with a finer k-mesh (6 holes, in PBEsol); by 0.04 eV on average and 0.14 at most with a cutoff of 600 eV and exact projectors (6 holes, in r²SCAN). At the top of a tall species the holes' distance moved one by 0.11 eV. No thicker slab of a metal was tested. No shift of a surface species from a free molecule was checked against measurements, and such a one also has the error of the face's vacuum level. The lines are for this coverage, and include the field of the species in the other cells. In three PBEsol tests outside metals, a quarter of the coverage moved a line by 0.14 to 0.37 eV, or 14 to 27% of the species' change to the vacuum level. A line also depends on its structure: bonds 0.02 Å shorter moved one molecule's Hf 4f by 0.22 eV.", "substrate": {"about": "Its own lines are of a hole in a supercell of 64 atoms of the bulk crystal, at the slab's calculated lattice. The scales' crystals have lattices of their own, so even a pure metal's line can differ a little from the one that sets its scale.", "binding_energy_eV": {"Mo 3d5/2": {"r²SCAN": 227.9, "RPBE": 227.9, "PBEsol": 227.9}}, "clean_face's_work_function_eV": {"r²SCAN": 4.63, "RPBE": 4.45, "PBEsol": 4.74}, "work_function_with_the_species_in_r²SCAN_eV": 4.56}, "lines": [{"line": "Zn 2p3/2", "atom": "Zn1", "which_is": "Zn in CH3Zn, bonded to C, and to 3 Mo of the surface", "atoms_like_it_with_itself": 1, "bond_lengths_ang": {"C": [1.95], "surface Mo": [2.72, 2.73, 2.89]}, "height_over_the_clean_face's_outermost_heavy_atom_ang": 2.2, "binding_energy_eV": {"r²SCAN": 1020.9, "RPBE": 1020.95, "PBEsol": 1020.95}, "shifts": [{"from": "free ZnMe2's Zn bonded to 2 C", "eV": {"r²SCAN": -3.15, "RPBE": -3.17, "PBEsol": -2.97}, "initial-state_part_in_r²SCAN_eV": 0.43, "final-state_part_in_r²SCAN_eV": -3.58}], "in_r²SCAN": {"bader_charge_without_and_with_the_hole_e": [0.25, 0.4], "species'_gain_of_bader_electrons_with_the_hole": 0.88, "correction_for_the_hole's_images_already_included_eV": 0.0}}, {"line": "C 1s", "atom": "C2", "which_is": "C in CH3, bonded to 3 H, and to 3 Mo of the surface", "atoms_like_it_with_itself": 1, "bond_lengths_ang": {"H": [1.11, 1.12, 1.12], "surface Mo": [2.28, 2.42, 2.43]}, "height_over_the_clean_face's_outermost_heavy_atom_ang": 1.8, "binding_energy_eV": {"r²SCAN": 284.18, "RPBE": 284.24, "PBEsol": 284.29}, "shifts": [{"from": "free ZnMe2's C bonded to 3 H and Zn", "eV": {"r²SCAN": -0.75, "RPBE": -0.86, "PBEsol": -0.66}, "initial-state_part_in_r²SCAN_eV": 2.34, "final-state_part_in_r²SCAN_eV": -3.09}], "in_r²SCAN": {"bader_charge_without_and_with_the_hole_e": [-0.54, -1.29], "species'_gain_of_bader_electrons_with_the_hole": 0.61, "correction_for_the_hole's_images_already_included_eV": 0.0}}, {"line": "C 1s", "atom": "C3", "which_is": "C in CH3Zn, bonded to 3 H and Zn", "atoms_like_it_with_itself": 1, "bond_lengths_ang": {"H": [1.09, 1.09, 1.09], "Zn": [1.95]}, "height_over_the_clean_face's_outermost_heavy_atom_ang": 4.1, "doubt": "The hole draws much of an electron from the slab, although it lies over 4 Å above the surface. That state may be weak in a spectrum, whose main line would then lie higher.", "binding_energy_eV": {"r²SCAN": 282.88, "RPBE": 283.02, "PBEsol": 283.02}, "shifts": [{"from": "free ZnMe2's C bonded to 3 H and Zn", "eV": {"r²SCAN": -2.05, "RPBE": -2.08, "PBEsol": -1.93}, "initial-state_part_in_r²SCAN_eV": 0.24, "final-state_part_in_r²SCAN_eV": -2.29}], "in_r²SCAN": {"bader_charge_without_and_with_the_hole_e": [-0.4, -1.17], "species'_gain_of_bader_electrons_with_the_hole": 0.68, "correction_for_the_hole's_images_already_included_eV": -0.16}}, {"line": "Mo 3d5/2", "atom": "Mo4", "which_is": "surface Mo bonded to 10 Mo, and to C of the species", "atoms_like_it_with_itself": 3, "bond_lengths_ang": {"Mo": "2.66 to 3.16", "species C": [2.42]}, "height_over_the_clean_face's_outermost_heavy_atom_ang": 0.0, "binding_energy_eV": {"r²SCAN": 227.76, "RPBE": 227.74, "PBEsol": 227.75}, "shifts": [{"from": "the substrate's own line", "eV": {"r²SCAN": -0.13, "RPBE": -0.16, "PBEsol": -0.15}, "initial-state_part_in_r²SCAN_eV": 0.01, "final-state_part_in_r²SCAN_eV": -0.14}], "in_r²SCAN": {"bader_charge_without_and_with_the_hole_e": [0.13, -0.31], "range_of_the_like_atoms'_initial-state_shifts_from_this_one_eV": [-0.06, 0.0], "correction_for_the_hole's_images_already_included_eV": 0.0}}, {"line": "Mo 3d5/2", "atom": "Mo5", "which_is": "surface Mo bonded to 10 Mo, and to Zn of the species", "atoms_like_it_with_itself": 3, "bond_lengths_ang": {"Mo": "2.65 to 3.17", "species Zn": [2.73]}, "height_over_the_clean_face's_outermost_heavy_atom_ang": 0.0, "binding_energy_eV": {"r²SCAN": 227.63, "RPBE": 227.62, "PBEsol": 227.63}, "shifts": [{"from": "the substrate's own line", "eV": {"r²SCAN": -0.26, "RPBE": -0.28, "PBEsol": -0.27}, "initial-state_part_in_r²SCAN_eV": -0.16, "final-state_part_in_r²SCAN_eV": -0.1}], "in_r²SCAN": {"bader_charge_without_and_with_the_hole_e": [-0.05, -0.5], "range_of_the_like_atoms'_initial-state_shifts_from_this_one_eV": [0.0, 0.1], "correction_for_the_hole's_images_already_included_eV": 0.0}}], "agreement_of_the_functionals": {"shifts_whose_sign_they_agree_on": 5, "shifts_whose_sign_they_disagree_on": 0, "their_mean_span": "0.12 eV, or 9% of the shifts' mean size"}, "clean_face's_top_atoms'_binding_energies_in_r²SCAN_eV": ["Mo bonded to 10 Mo, 0.0 Å deep: 227.71", "Mo bonded to 14 Mo, 2.1 Å deep: 228.03"], "structure": {"about": "In Å, with z along the outward normal. The atoms with lines are numbered, and the rest of the species and the slab's nearest atoms follow.", "cell_ang": [[10.891, 0.0, 0.0], [-3.63, 10.268, 0.0], [0.0, 0.0, 22.0]], "atoms": ["Zn1 0.00 0.00 0.00", "C2 4.59 0.58 -0.44", "C3 -0.10 0.12 1.94", "Mo4 4.32 -1.11 -2.15", "Mo5 -1.16 -1.13 -2.19", "H -0.95 -0.46 2.30", "H -0.23 1.16 2.24", "H 0.82 -0.27 2.39", "H 5.55 0.98 -0.03", "H 3.80 1.13 0.12", "H 4.53 -0.47 -0.04", "Mo 6.10 1.40 -2.15", "Mo 3.36 1.45 -2.16", "Mo -3.81 -1.17 -2.20", "Mo 5.20 0.16 -4.32", "Mo -2.06 -2.42 -4.34", "Mo -0.24 0.16 -4.33", "Mo 3.38 -2.42 -4.33", "Mo -2.07 1.42 -2.17", "Mo 1.55 -1.12 -2.17", "Mo 5.20 -3.67 -2.19", "Mo 0.68 1.45 -2.20", "Mo -0.22 -3.70 -2.19", "Mo -2.97 0.16 -4.32", "Mo 6.10 -2.41 -4.32", "Mo 0.67 -2.42 -4.33", "Mo 2.49 0.15 -4.32", "Mo -2.96 -3.69 -2.20", "Mo 2.49 -3.68 -2.19"]}, "run_times": ["the ground state of a slab in VASP, in PBEsol and then RPBE and then r²SCAN (73 atoms): 1,893 s on 16 vCPUs (AMD EPYC).", "a core hole of a slab in VASP, in PBEsol and then RPBE and then r²SCAN, 5 runs (73 atoms): 2,818 to 3,750 s each on 16 vCPUs (AMD EPYC)."]}